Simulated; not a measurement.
{"formula": "LaNi3In6", "space_group": "Pmmn", "property": "surface energy and work function", "of": {"face": "(0 0 1)", "terminations": ["half a plane of La, with 2 In at 1.16 Å beneath it as cut", "half a plane of La, with In at 0.87 Å beneath it as cut"]}, "method": {"name": "r²SCAN on a slab", "program": "dft", "known_error": "In our r²SCAN tests, work functions were 0.2 eV too low on average and up to 0.7 (37 faces of 16 crystals), and five elements' mean surface energies within 21% of measurement; compounds' are untested."}, "notes": ["The slab has no spin, so any moment that Ni would take up at the face is left out.", "The surface stress is rough: in our test on one face of a metal, it went from 0.8 to 1.9 N/m with the mesh and the thickness.", "The cut leaves half of one plane on each side, and a face that ends in a whole plane can have very different values.", "The cut breaks 19.6 La–In (3.33 to 3.88 Å), 18.1 In–In (3.21 to 3.34 Å), 3.0 La–Ni (3.40 Å) and 3.0 Ni–In (2.59 Å) bonds per nm², for the two new faces together.", "The slab's two sides differ, so its energy and stress are their means, and any pair of numbers is in the order of the terminations.", "The slab is bare and stoichiometric. A learned potential (PET-OMat) chose its cut and starting positions, from which r²SCAN relaxed it, with its middle held. A reconstruction may have been missed, and no other thickness was tried."], "values": {"mean_surface_energy_J_per_m2": 1.08, "work_function_eV": [3.4, 3.36], "mean_tensile_surface_stress_averaged_over_directions_N_per_m": 0.9, "outer_atoms_move_out_from_slab_middle_A": [{"La": -0.27}, {"La": -0.26}]}, "structure": {"origin_choice": 2, "cell": {"a": 4.383, "b": 7.573, "c": 12.131}, "sites": [["La", "2a", 0.25, 0.25, 0.1784], ["Ni", "2b", 0.25, 0.75, 0.0362], ["Ni", "4e", 0.25, 0.5758, 0.4341], ["In", "2a", 0.25, 0.25, 0.489], ["In", "2b", 0.25, 0.75, 0.25], ["In", "4e", 0.25, 0.0521, 0.9173], ["In", "4e", 0.25, 0.5439, 0.6592]], "relaxed_in": "r²SCAN", "starting_structure": "a calculated one from the Materials Project", "slab": {"atoms": 40, "thickness_A": 12.1, "surface_cell": {"a": 4.38, "b": 15.15, "gamma": 90.0}}}, "ground_state": {"method": "r²SCAN", "program": "dft", "energy_above_hull_meV_per_atom": 13, "magnetic_order": "none"}, "notes_on_the_results": {"notes": ["Another cut of this face gives 1.02 J/m², as the mean of its two sides."]}, "run_times": {"this_property": ["The learned potential PET-OMat, first guess at the structure, which DFT may not use (20 atoms): 10 s on 4 vCPUs (Intel Xeon).", "The learned potential PET-OMat, screening and relaxations of candidate slabs, 3 runs (at most 112 atoms): from 97 s (1 face) to 3.1 min (13 faces) on 16 vCPUs (AMD EPYC), summing to 7.6 min.", "r²SCAN relaxation in a fixed cell, 5 runs (cell with vacuum): from 29 s (20 atoms, 45 k-points, 4 steps) to 88 s (40 atoms, 27 k-points, 6 steps) on 16 vCPUs (AMD EPYC), summing to 4.8 min.", "r²SCAN single point, 9 runs: from 36 s (20 atoms, 104 k-points, cell with vacuum) to 92 s (40 atoms, 312 k-points) on 16 vCPUs, summing to 9.4 min.", "Together these used 5.8 vCPU-hours.", "These runs were for 5 cuts of its faces together."]}}